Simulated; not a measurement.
{"formula": "Sr3(BO3)P", "space_group": "P6_3/mmc", "property": "surface energy and band edges", "of": {"face": "(0 0 0 1)", "termination": "half a plane of P, with Sr at 1.28 Å beneath it as cut"}, "method": {"name": "r²SCAN on a slab, with HSE06 for the band edges that are marked so", "program": "dft", "known_error": "In our tests on ten faces, ionisation energies were on average 0.4 eV off in HSE06 and 0.8 in r²SCAN, and up to 1.1 and 1.7 too low (MgO), and seven faces' affinities 0.3 and 0.4 eV off on average, and up to 0.9 and 1.2; the surface energy is untested."}, "notes": ["The band edges are the crystal's own, and leave out the face's states in the gap.", "The cut leaves half of one plane on each side, and a face that ends in a whole plane can have very different values.", "The cut breaks 16.7 Sr–P (3.19 to 3.30 Å) bonds per nm², for the two new faces together.", "The slab is bare and stoichiometric. A learned potential (PET-OMat) chose its cut and starting positions, from which r²SCAN relaxed it, with its middle held. A reconstruction may have been missed.", "The remaining notes are on the crystal's structure and ground state.", "The gap in r²SCAN is typically 20 to 30% too narrow, by our tests."], "caution": "Some of these results are doubtful; see the notes after them.", "values": {"surface_energy_J_per_m2": 1.17, "ionisation_energy_eV": 5.35, "electron_affinity_eV": 2.79, "ionisation_energy_hse06_eV": 5.68, "electron_affinity_hse06_eV": 2.77, "gap_at_face_eV": 0.22, "filled_surface_states_above_valence_top_eV": 1.37, "empty_surface_states_below_conduction_bottom_eV": 0.97, "tensile_surface_stress_averaged_over_directions_N_per_m": -0.5, "outer_atoms_move_out_from_slab_middle_A": {"P": -0.29}}, "structure": {"cell": {"a": 5.262, "c": 12.742}, "sites": [["Sr", "2b", 0, 0, 0.25], ["Sr", "4f", "1/3", "2/3", 0.6009], ["B", "2c", "1/3", "2/3", 0.25], ["P", "2a", 0, 0, 0], ["O", "6h", 0.4845, 0.969, 0.25]], "relaxed_in": "r²SCAN", "starting_structure": "a measured one from the Crystallography Open Database", "slab": {"atoms": 64, "thickness_A": 25.5, "surface_cell": {"a": 5.26, "b": 9.11, "gamma": 90.0}}}, "ground_state": {"method": "r²SCAN", "program": "dft", "energy_above_hull_meV_per_atom": 0, "magnetic_order": "none"}, "notes_on_the_results": {"notes": ["Another cut of this face, which the learned potential puts about as low or lower, wasn't calculated to the end or failed a check."]}, "run_times": {"this_property": ["The learned potential PET-OMat, first guess at the structure, which DFT may not use (16 atoms): 10 s on 4 vCPUs (AMD EPYC).", "The learned potential PET-OMat, screening and relaxations of candidate slabs, 4 runs (at most 128 atoms): from 54 s (1 face) to 17 min (13 faces) on 16 vCPUs (AMD EPYC), summing to 25 min.", "r²SCAN relaxation in a fixed cell, 6 runs (cell with vacuum): from 22 s (32 atoms, 8 k-points, 6 steps) to 3.8 min (144 atoms, 2 k-points, 12 steps) on 16 vCPUs (AMD EPYC), summing to 11 min.", "r²SCAN single point, 18 runs: from 11 s (16 atoms, 726 k-points) to 4.9 min (80 atoms, 44 k-points, cell with vacuum) on 16 vCPUs (AMD EPYC), summing to 24 min.", "r²SCAN single point, 6 runs: from 10 s (16 atoms, 32 k-points) to 45 s (32 atoms, 8 k-points, cell with vacuum) on 4 vCPUs (AMD EPYC), summing to 2.7 min.", "r²SCAN single point with band energies, 3 runs (cell with vacuum): from 72 s (64 atoms, 24 k-points, bands at 18 k-points) to 7.0 min (160 atoms, 9 k-points, bands at 14 k-points) on 16 vCPUs (AMD EPYC), summing to 12 min.", "r²SCAN single point with band energies, 2 runs (16 atoms, bands at 1 k-point): 11 s (32 k-points) and 12 s (50 k-points) on 4 vCPUs (AMD EPYC).", "HSE06 single point with band energies (16 atoms, 50 k-points, bands at 2 k-points): 19 s on 16 vCPUs (AMD EPYC).", "HSE06 single point, 2 runs (96 atoms, cell with vacuum): 44 min (4 k-points) and 85 min (2 k-points) on 32 vCPUs (AMD EPYC).", "HSE06 single point (32 atoms, 8 k-points, cell with vacuum): 7.6 min on 16 vCPUs (AMD EPYC).", "Together these used 90 vCPU-hours.", "These runs were for 6 cuts of its faces together."]}}